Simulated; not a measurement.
{"formula": "MgCu2Zn3", "space_group": "P6_3/mmc", "property": "orbital make-up of the electronic states", "method": {"name": "r²SCAN, with Löwdin's projections of the states", "program": "our DFT code", "known_error": "In our tests on 61 crystals, our DFT code and VASP agreed within 0.05 eV on a centre and 1 point on a share nine times in ten, but another choice of orbitals often changes a share by 10 to 60% of itself, and typically moves a centre by 0.1 eV, or by 0.3 for an early metal's d and 0.7 for a metal's p."}, "notes": ["Our DFT code projects the states on free atoms' orbitals, made orthogonal by Löwdin's method, and our own script averages over energy, so counts and shares are approximate.", "A shell's centre is the mean energy of the middle 80% of its filled states, over all its element's atoms, and its marks are the means around their 10% and 90% points. Its count includes its share of the bonds, so a formally empty shell has one too.", "In our tests against measurement (in arXiv:1505.05245 and arXiv:2007.11150), r²SCAN put the d states of Zn and Cd 1.6 to 3.2 eV too high.", "Energies are from the Fermi level, and states are counted down to −12 eV, or −17 for Zn 3d. A shell may have gaps between its marks, so its centre is a mean and needn't be a level. Weight in a distant band can pull a mark far out, and the centre too.", "Densities of states are of both spins, and are converged to about 5%, except beside narrow peaks and in dips. Those at the Fermi level are averaged over about 0.1 eV, so beside a steep edge they take in its tail."], "caution": "Some of these results are doubtful; see the notes after them.", "structure": {"cell": {"a": 4.242, "c": 10.756}, "sites": [["Mg", "2b", 0, 0, 0.25], ["Cu", "4f", "1/3", "2/3", 0.1276], ["Zn", "2a", 0, 0, 0], ["Zn", "4f", "1/3", "2/3", 0.6094]], "relaxed_in": "r²SCAN", "starting_structure": "a calculated one from the Alexandria database"}, "values": {"filled_shells": {"Cu 3d": {"electrons_per_atom": 9.8, "centre_eV": -3.52, "lower_mark_eV": -4.4, "upper_mark_eV": -2.8}, "Zn 3d": {"electrons_per_atom": 10.0, "centre_eV": -7.89, "lower_mark_eV": -8.3, "upper_mark_eV": -7.5}}, "states_at_the_fermi_level_per_eV_per_atom": 0.22, "mean_states_per_eV_per_atom_in_ranges_from_the_fermi_level": {"−1.5 to 0 eV": 0.26, "−0.3 to 0 eV": 0.21, "0 to 0.3 eV": 0.23, "0 to 1.5 eV": 0.23}, "shares_at_the_fermi_level_percent": {"Cu 3d": 8, "Zn 3d": 1, "the rest": 90}, "states_at_the_fermi_level_per_eV_per_atom_of_its_element": {"Cu 3d": 0.054, "Zn 3d": 0.006}}, "ground_state": {"method": "r²SCAN", "program": "our DFT code", "energy_above_hull_meV_per_atom": 90, "magnetic_order": "none"}, "notes_on_the_results": {"notes": ["Within 1.5 eV of the Fermi level the density of states, per eV and atom and averaged over about 0.1 eV, is highest (0.35) at the lower end of that range. Within 1.5 eV of the Fermi level it is lowest (0.20) at −0.40 eV.", "The rest of the states lies in shells that aren't named, such as most elements' outer s, or in no orbital, as between the atoms. At the Fermi level it is so large that the named shells are a poor description. Most metals' empty p shells aren't projected on, so their neighbours' counts and shares take in part of that weight."]}, "run_times": {"this_property": ["Our DFT code, r²SCAN single point with density of states (12 atoms, 400 k-points, 1,944-point k-mesh for the density of states): 44 s on 16 vCPUs (Intel Xeon)."]}}